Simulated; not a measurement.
{"formula": "CaYCu2Ge2", "space_group": "P-3m1", "property": "plasma frequency and Fermi velocity", "method": {"name": "r²SCAN", "program": "The DFT code and BoltzTraP2 26.3.1", "known_error": "In our tests on 28 metals, its plasma frequencies missed the measured ones by 13% in the median and were mostly too high, most of all in the magnets Fe and FeSn, at 1.7 and 2.6 times the measured."}, "notes": ["BoltzTraP2 interpolated the bands from 1424 irreducible k-points. The sums over the Fermi surface are at 300 K, without spin–orbit coupling. The plasma frequency is Drude's, unscreened. All electrons are taken to have one mean free path λ, which isn't calculated. Correlations that make electrons heavier are left out."], "structure": {"cell": {"a": 4.133, "c": 8.089}, "sites": [["Ca", "1a", 0, 0, 0], ["Y", "1b", 0, 0, 0.5], ["Cu", "2d", "1/3", "2/3", 0.2596], ["Ge", "2d", "1/3", "2/3", 0.7397]], "relaxed_in": "r²SCAN", "starting_structure": "a calculated one from the Alexandria database"}, "values": {"plasma_frequency_eV": 3.61, "rms_fermi_velocity_1e5_m_per_s": 5.46, "resistivity_times_mean_free_path_1e-16_ohm_m2": 22.6, "lowest_plasma_frequency_eV": 1.47, "highest_plasma_frequency_eV": 4.29, "resistivity_times_mean_free_path_along_best_axis_1e-16_ohm_m2": 16.3, "resistivity_times_mean_free_path_along_worst_axis_1e-16_ohm_m2": 101}, "ground_state": {"method": "r²SCAN", "program": "dft", "energy_above_hull_meV_per_atom": 0, "magnetic_order": "none"}, "notes_on_the_results": {"notes": ["The plasma frequency is 4.29 eV in the ab plane and 1.47 along c, with a root mean square of 3.61. On their own k-mesh, these sums have 0.33 states per eV and atom at the Fermi level.", "The resistivity times λ is 16.3 × 10⁻¹⁶ Ω m² in the ab plane and 101 along c, with a harmonic mean of 22.6."]}, "run_times": {"this_property": ["r²SCAN single point with band energies, 2 runs (6 atoms, 450 k-points): 14 s (bands at 84 k-points) and 23 s (bands at 198 k-points) on 4 vCPUs (AMD EPYC).", "r²SCAN single point with band energies, 5 runs (6 atoms, 450 k-points): from 8 s (bands at 320 k-points) to 17 s (bands at 1,424 k-points) on 16 vCPUs (AMD EPYC), summing to 63 s.", "BoltzTraP2, band interpolation and Boltzmann transport, 4 runs (6 atoms, 6 bands): from 6 s (84 irreducible k-points) to 16 s (1,424 irreducible k-points) on 4 vCPUs (AMD EPYC), summing to 38 s.", "Together these used 22 vCPU-minutes."]}}